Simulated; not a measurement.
{"formula": "AgCu2Se3", "space_group": "Cc", "property": "relaxed structure and formation energy", "method": {"name": "r²SCAN", "program": "dft", "known_error": "On compounds other than oxides and halides in our tests, it missed measured formation enthalpies by 0.06 eV per atom and volumes by 1.6% on average. Its competing phases and elements may have used any of our builds. Put on one zero, their energies agreed within 0.13 meV per atom in nine of ten, but about one magnetic run in fifty ended in another state."}, "notes": ["A learned potential took the relaxation's first steps, and DFT finished it. No distortion of lower symmetry was looked for, except any that an order of spins or orbitals brings, so the crystal may be unstable against one.", "The hull is built from a list of measured and predicted phases of these elements, in the same method. Most of those were relaxed by a learned potential and then loosely by DFT, which in a few left the potential's cell as it was.", "In our tests the cohesive energies of 22 transition metals missed by 0.4 eV per atom on average, and a compound carries its elements' errors in proportion.", "The states at the Fermi level are averaged over about 0.1 eV.", "A label such as Cu1 counts that element's sites, in the structure's order.", "The formation energy is relative to fcc Ag, fcc Cu and trigonal Se.", "Our list of phases has no other structure of this formula, so none was compared."], "structure": {"cell": {"a": 6.844, "b": 12.017, "c": 6.747, "beta": 109.38}, "sites": [["Ag", "4a", 0, 0.0822, 0], ["Cu", "4a", 0.0048, 0.2525, 0.524], ["Cu", "4a", 0.0058, 0.4176, 0.0203], ["Se", "4a", 0.0998, 0.4173, 0.3883], ["Se", "4a", 0.1419, 0.2646, 0.8909], ["Se", "4a", 0.1448, 0.1001, 0.4042]], "relaxed_in": "r²SCAN", "before_relaxation": {"source": "a calculated one from the Alexandria database", "space_group": "Cc", "cell": {"a": 6.913, "b": 12.077, "c": 6.884, "beta": 109.6}, "sites": [["Ag", "4a", 0, 0.0837, 0], ["Cu", "4a", 0.0041, 0.2535, 0.5173], ["Cu", "4a", 0.0041, 0.4178, 0.0113], ["Se", "4a", 0.0992, 0.4173, 0.3773], ["Se", "4a", 0.14, 0.2642, 0.8818], ["Se", "4a", 0.1423, 0.0988, 0.3999]]}}, "values": {"formation_energy_eV_per_atom": -0.107, "energy_above_hull_meV_per_atom": 65, "cohesive_energy_eV_per_atom": 3.15, "band_gap_eV": 0.0, "states_at_fermi_level_per_eV_per_atom": 0.82, "unenhanced_sommerfeld_coefficient_mJ_per_K2_per_mol_of_atoms": 1.93, "density_g_per_cm3": 5.99, "volume_Å3_per_atom": 21.81, "magnetic_order": "none", "dimensions_of_bonding": 3, "is_polar": true, "nearest_neighbours_Å": {"Cu–Se": 2.33, "Ag–Se": 2.57}, "neighbours": {"Ag": "4 Se at 2.57 to 2.60 Å [AgSe₄ tetrahedron, angles 100 to 116°]", "Cu1": "4 Se at 2.33 to 2.36 Å [CuSe₄ tetrahedron, angles 107 to 114°]", "Cu2": "4 Se (1 at 2.34, 2 at 2.35 and 1 at 2.36 Å) [CuSe₄ tetrahedron, angles 104 to 113°]", "Se1": "3 Cu (2 at 2.35 and 1 at 2.36 Å) and 1 Ag at 2.59 Å", "Se2": "3 Cu (1 at 2.34, 1 at 2.35 and 1 at 2.36 Å) and 1 Ag at 2.60 Å", "Se3": "2 Cu at 2.33 and 2.34 Å and 2 Ag at 2.57 and 2.58 Å"}, "shortest_distances_of_other_pairs_Å": {"Ag–Cu": 3.82, "Cu–Cu": 3.89, "Ag–Ag": 3.91}, "lowest_mixture_of_other_formulas": [{"formula": "CuSe", "space_group": "P-3m1", "share_of_atoms": 0.667, "formation_energy_eV_per_atom": -0.203, "structure_is_from": "our own calculations"}, {"formula": "AgSe2", "space_group": "Pnnm", "share_of_atoms": 0.167, "formation_energy_eV_per_atom": -0.088, "structure_is_by_analogy": true}, {"formula": "Ag2Se", "space_group": "P2_12_12_1", "share_of_atoms": 0.167, "formation_energy_eV_per_atom": -0.132, "structure_is_from": "the Materials Project"}], "energy_above_that_mixture_meV_per_atom": 65}, "notes_on_the_results": {"notes": ["Through its 4 Se, Ag shares corners with 2 Ag (Ag–Se–Ag 99°) and 10 Cu. Through its 4 Se, each Cu shares corners with 5 Ag and 7 Cu (Cu–Se–Cu 112 to 118°).", "The relaxed crystal is itself among the listed phases, one from Alexandria.", "No lower state came from starting with parallel or opposed spins."]}, "run_times": {"relaxation_and_ground_state": ["The learned potential PET-MAD, first guess at the structure, which DFT may not use (12 atoms): 10 s on 4 vCPUs (AMD EPYC).", "r²SCAN single point, 3 runs (12 atoms): from 35 s (36 k-points, spin-polarised) to 49 s (135 k-points, light settings) on 4 vCPUs (Intel Xeon), summing to 2.0 min.", "r²SCAN single point, 9 runs: from 11 s (12 atoms, 135 k-points, spin-polarised, light settings) to 48 s (24 atoms, 80 k-points, spin-polarised, light settings) on 16 vCPUs, summing to 4.9 min.", "r²SCAN relaxation, 2 runs (12 atoms, 4 steps): 29 s (360 k-points) and 40 s (180 k-points) on 16 vCPUs.", "r²SCAN single point with band energies (12 atoms, 192 k-points, bands at 269 k-points): 27 s on 16 vCPUs (AMD EPYC).", "Together these used 1.9 vCPU-hours."]}}